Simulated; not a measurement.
{"formula": "(H3O)BePO4", "space_group": "Pna2_1", "property": "Bader charges", "method": {"name": "r²SCAN, with Bader's analysis of the density", "program": "our DFT code", "known_error": "In our tests on over 100 crystals, our DFT code's and VASP's mean charges of an element differed by 0.01 e in the median, and by about 0.3 e at most, in perchlorates, where our DFT code's match a calculation with all the electrons."}, "notes": ["Sites are numbered by element in the order of the structure's list, and are given only where an element's atoms differ by 0.05 e or more.", "A Bader charge is not an oxidation state: in a salt it's usually smaller, and in an alloy it also counts how the atoms share the space.", "Our own script averages the atoms' charges, and gives any maximum of the density on a bond between two like atoms of a non-metal or metalloid to those atoms.", "The remaining notes are on the crystal's structure and ground state.", "The gap in r²SCAN is typically 20 to 30% too narrow, by our tests."], "structure": {"cell": {"a": 8.228, "b": 8.583, "c": 4.915}, "sites": [["Be", "4a", 0.1719, 0.108, 0], ["H", "4a", 0.0479, 0.307, 0.3387], ["H", "4a", 0.0902, 0.6388, 0.0808], ["H", "4a", 0.1159, 0.3922, 0.6167], ["P", "4a", 0.1983, 0.9335, 0.5091], ["O", "4a", 0.0186, 0.9089, 0.5183], ["O", "4a", 0.0226, 0.3213, 0.5331], ["O", "4a", 0.208, 0.2863, 0.0892], ["O", "4a", 0.2431, 0.4835, 0.7201], ["O", "4a", 0.2477, 0.5657, 0.2049]], "relaxed_in": "r²SCAN", "starting_structure": "a calculated one from the Open Quantum Materials Database"}, "values": {"mean_charges_e": {"Be": 1.78, "H": 0.67, "P": 3.91, "O": -1.54}, "charges_of_unlike_sites_e": {"O1": -1.63, "O2": -1.26, "O3": -1.62, "O4": -1.59, "O5": -1.61}, "mean_basin_volumes_Å3": {"Be": 1.4, "H": 1.4, "P": 2.7, "O": 15.7}}, "ground_state": {"method": "r²SCAN", "program": "our DFT code", "energy_above_hull_meV_per_atom": 12, "magnetic_order": "none"}, "run_times": {"this_property": ["Our DFT code, r²SCAN single point with Bader charges (40 atoms, 128 k-points): 23 s on 16 vCPUs (Intel Xeon)."]}}